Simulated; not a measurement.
{"formula": "WO3", "space_group": "Pnma", "property": "phonon spectrum", "method": {"name": "harmonic phonons by finite displacements in r²SCAN", "program": "Our DFT code for the forces and phonopy 4.13 for the interpolation, with our own scripts for the force constants and sums", "known_error": "In our tests of r²SCAN, 11 of 136 crystals with a measured structure had an imaginary mode, and in 7 crystals whose lowest mode was at 20i to 73i cm⁻¹, VASP's lay within 9 cm⁻¹ of it."}, "notes": ["The force constants are from frozen waves at 12 distinct wavevectors, on a superlattice that is at least 10 Å across.", "The LO–TO splitting is from Born charges and ε∞ found by perturbation theory in our DFT code with r²SCAN.", "The zone's boundary is listed only where a wave doubles the cell.", "The dispersion's lines are in the reciprocal axes of the conventional cell, and run from Γ up to the wave that doubles the primitive cell. A point with * is interpolated, which is least sure for the lowest branches, and can make a real mode imaginary. At ζ = 0 the longitudinal modes have their shift for that direction.", "A negative frequency is an imaginary one.", "Wavevectors q are in the reciprocal axes of the conventional cell.", "The values leave out spin–orbit coupling.", "The remaining notes are on the crystal's structure and ground state.", "The gap in r²SCAN is typically 20 to 30% too narrow, by our tests.", "With spin–orbit coupling a gap in r²SCAN is usually too narrow, so it needn't be nearer the real one than the gap without."], "caution": "Some of these results are doubtful; see the notes after them.", "values": {"has_imaginary_modes": true, "most_imaginary_frequency_cm-1": -283, "most_imaginary_at": "Γ", "highest_frequency_cm-1": 1063, "optical_frequencies_at_gamma_cm-1": [-283, -274, -271, -197, -188, -131, 92, 98, 100, 105, 132, 204, 207, 210, 223, 228, 243, 276, 310, 319, 334, 335, 337, 344, 351, 362, 377, 406, 438, 448, 456, 462, 464, 467, 528, 534, 538, 550, 565, 568, 572, 614, 976, 1025, 1063], "frequencies_at_zone_boundary_cm-1": {"q = (0, 1/2, 0)": [-231, -231, -218, -218, 63, 63, 66, 66, 111, 111, 150, 150, 163, 163, 185, 185, 241, 241, 250, 250, 280, 280, 313, 313, 318, 318, 353, 353, 423, 423, 428, 428, 440, 440, 459, 459, 531, 531, 549, 549, 564, 564, 576, 576, 950, 950, 1044, 1044], "q = (1/2, 0, 1/2)": [-195, -195, -193, -193, -132, -132, 92, 92, 94, 94, 144, 144, 206, 206, 241, 241, 242, 242, 302, 302, 321, 321, 327, 327, 367, 367, 369, 369, 387, 387, 393, 393, 436, 436, 462, 462, 468, 468, 533, 533, 534, 534, 611, 611, 978, 978, 1024, 1024], "q = (1/2, 0, 0)": [-167, -167, 108, 108, 122, 122, 155, 155, 156, 156, 189, 189, 191, 191, 200, 200, 230, 230, 242, 242, 278, 278, 326, 326, 327, 327, 366, 366, 394, 394, 426, 426, 430, 430, 446, 446, 529, 529, 560, 560, 586, 586, 609, 609, 979, 979, 1022, 1022], "q = (0, 0, 1/2)": [-164, -164, 125, 125, 125, 125, 142, 142, 150, 150, 158, 158, 187, 187, 216, 216, 227, 227, 262, 262, 263, 263, 316, 316, 318, 318, 371, 371, 392, 392, 415, 415, 443, 443, 452, 452, 536, 536, 550, 550, 587, 587, 603, 603, 978, 978, 1022, 1022], "q = (1/2, 1/2, 1/2)": [-145, -145, -145, -145, 149, 149, 149, 149, 194, 194, 194, 194, 217, 217, 217, 217, 266, 266, 266, 266, 305, 305, 305, 305, 350, 350, 350, 350, 392, 392, 392, 392, 446, 446, 446, 446, 511, 511, 511, 511, 602, 602, 602, 602, 1001, 1001, 1001, 1001], "q = (0, 1/2, 1/2)": [111, 111, 118, 118, 123, 123, 146, 146, 147, 147, 149, 149, 189, 189, 201, 201, 215, 215, 225, 225, 291, 291, 292, 292, 373, 373, 375, 375, 393, 393, 394, 394, 438, 438, 440, 440, 572, 572, 578, 578, 580, 580, 585, 585, 1001, 1001, 1002, 1002], "q = (1/2, 1/2, 0)": [118, 118, 118, 118, 134, 134, 134, 134, 159, 159, 159, 159, 202, 202, 202, 202, 214, 214, 214, 214, 290, 290, 290, 290, 380, 380, 380, 380, 394, 394, 394, 394, 433, 433, 433, 433, 578, 578, 578, 578, 585, 585, 585, 585, 1002, 1002, 1002, 1002]}, "dispersion_cm-1": {"(ζ, 0, 0)": {"ζ = 0": [-274, -271, -197, -188, -131, 0, 0, 0, 92, 98, 100, 105, 132, 204, 205, 210, 222, 228, 243, 273, 310, 319, 334, 335, 337, 344, 351, 362, 377, 386, 415, 441, 448, 456, 462, 464, 467, 528, 534, 538, 550, 568, 572, 614, 913, 976, 1025, 1063], "ζ = 1/4*": [-240, -175, -142, -124, -18, 56, 73, 78, 134, 141, 142, 173, 194, 204, 208, 211, 236, 237, 239, 279, 291, 298, 310, 318, 325, 343, 345, 357, 387, 395, 410, 442, 443, 444, 454, 456, 498, 537, 540, 552, 570, 572, 584, 618, 935, 983, 1013, 1056], "ζ = 1/2": [-167, -167, 108, 108, 122, 122, 155, 155, 156, 156, 189, 189, 191, 191, 200, 200, 230, 230, 242, 242, 278, 278, 326, 326, 327, 327, 366, 366, 394, 394, 426, 426, 430, 430, 446, 446, 529, 529, 560, 560, 586, 586, 609, 609, 979, 979, 1022, 1022]}, "(0, ζ, 0)": {"ζ = 0": [-283, -271, -198, -188, -131, 0, 0, 0, 92, 98, 100, 105, 132, 204, 207, 210, 223, 228, 243, 276, 284, 310, 334, 335, 337, 344, 351, 362, 377, 406, 422, 438, 448, 456, 462, 464, 467, 529, 534, 538, 550, 565, 572, 614, 911, 976, 1025, 1063], "ζ = 1/4*": [-266, -254, -205, -194, -67, 33, 35, 64, 85, 91, 116, 128, 133, 192, 200, 224, 228, 234, 234, 275, 281, 287, 317, 322, 331, 341, 354, 355, 395, 417, 424, 435, 442, 456, 457, 462, 494, 536, 546, 546, 547, 561, 573, 603, 924, 970, 1030, 1058], "ζ = 1/2": [-231, -231, -218, -218, 63, 63, 66, 66, 111, 111, 150, 150, 163, 163, 185, 185, 241, 241, 250, 250, 280, 280, 313, 313, 318, 318, 353, 353, 423, 423, 428, 428, 440, 440, 459, 459, 531, 531, 549, 549, 564, 564, 576, 576, 950, 950, 1044, 1044]}, "(0, 0, ζ)": {"ζ = 0": [-283, -274, -197, -188, -131, 0, 0, 0, 92, 98, 100, 105, 132, 203, 207, 210, 223, 228, 234, 276, 293, 319, 321, 334, 335, 344, 351, 362, 376, 406, 433, 438, 448, 456, 462, 464, 467, 528, 534, 538, 550, 565, 568, 614, 912, 976, 1025, 1063], "ζ = 1/4": [-237, -173, -136, -136, 56, 61, 63, 75, 128, 139, 148, 158, 193, 206, 209, 211, 214, 257, 263, 265, 277, 300, 302, 322, 329, 337, 345, 351, 381, 398, 434, 439, 442, 442, 457, 459, 499, 536, 542, 557, 567, 569, 578, 614, 935, 989, 1012, 1052], "ζ = 1/2": [-164, -164, 125, 125, 125, 125, 142, 142, 150, 150, 158, 158, 187, 187, 216, 216, 227, 227, 262, 262, 263, 263, 316, 316, 318, 318, 371, 371, 392, 392, 415, 415, 443, 443, 452, 452, 536, 536, 550, 550, 587, 587, 603, 603, 978, 978, 1022, 1022]}}, "density_of_states": {"bin_width_cm-1": 100, "percent_of_modes": [4, 17, 16, 17, 13, 14, 2, 0, 0, 4, 4], "percent_imaginary": 7.4}, "mean_frequency_cm-1": null, "zero_point_energy_meV_per_atom": null, "vibrational_entropy_J_per_K_mol_atoms": null, "isochoric_heat_capacity_J_per_K_mol_atoms": null}, "structure": {"cell": {"a": 5.334, "b": 7.464, "c": 5.241}, "sites": [["W", "4a", 0, 0, 0], ["O", "4c", 0.0076, 0.25, 0.0678], ["O", "8d", 0.2207, 0.0341, 0.7195]], "relaxed_in": "r²SCAN", "starting_structure": "a calculated one from the Materials Project"}, "ground_state": {"method": "r²SCAN", "program": "our DFT code", "energy_above_hull_meV_per_atom": 40, "magnetic_order": "none"}, "notes_on_the_results": {"notes": ["There are imaginary modes at 10 of the 12 wavevectors that were calculated. The lowest calculated mode is 283i cm⁻¹ at Γ. It has 78% of its kinetic energy on O and 22% on W, and moves the atoms mostly along a. O moves furthest. So the crystal would distort at 0 K.", "The optical frequencies at Γ are without the shift of the longitudinal modes, which takes none above the highest.", "The sums over the modes don't count as values, since they need every mode to be real. With every imaginary mode, which is 7.4% of all, taken as a real one of the same size, the sums over the zone give a mean frequency of 371 cm⁻¹, a zero-point energy of 69.1 meV per atom, and at 298 K an entropy of 19.6 and a heat capacity of 18.9 J/(K·mol of atoms). The lowest gap in the spectrum runs from 618 to 911 cm⁻¹.", "The remaining notes are on the crystal's structure and ground state.", "The crystal lies 40 meV per atom above another structure of this formula, a measured one (COD 2106293) in space group P-1."]}, "run_times": {"this_property": ["Our DFT code, r²SCAN single point (16 atoms, 192 k-points): 28 s on 4 vCPUs (AMD EPYC).", "Our DFT code, r²SCAN single point, 62 runs: from 14 s (16 atoms, 192 k-points) to 50 s (32 atoms, 96 k-points) on 16 vCPUs (AMD EPYC), summing to 32 min.", "Our DFT code, r²SCAN single point, 26 runs (64 atoms, 48 k-points): 37 s to 2.5 min each on 16 vCPUs, summing to 40 min.", "Our DFT code, r²SCAN DFPT permittivity and Born charges with their ground state (16 atoms, 120 k-points, further k-points of its own for the field's response): 67 s on 16 vCPUs (AMD EPYC).", "phonopy, phonon spectrum and thermal properties from given force constants (16 atoms): 3 s on 4 vCPUs (AMD EPYC).", "phonopy, phonon density of states from given force constants (16 atoms): 2 s on 4 vCPUs (AMD EPYC).", "phonopy, phonon dispersion from given force constants (16 atoms): 2 s on 4 vCPUs (AMD EPYC).", "Together these used 20 vCPU-hours."]}}